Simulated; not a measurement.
{"formula": "Cs2TeS4", "space_group": "C2/m", "property": "spin–orbit splittings at the band edges", "method": {"name": "r²SCAN with spin–orbit coupling", "program": "dft", "known_error": "In our tests on 11 semiconductors with no atom heavier than tellurium, r²SCAN's split-off energies were typically 5% under the measured ones (in Carrier and Wei, arXiv:cond-mat/0403409), while its gaps are usually too narrow, and its spin splittings have had only one test against measurement (Sakano et al., arXiv:1205.3005)."}, "notes": ["The bands, and so the gap, were made self-consistent with spin–orbit coupling, with no atom moved.", "The crystal has an inversion, which with time reversal keeps every level twofold, so no band's spins are split.", "Coordinates of k are in the reciprocal axes of the conventional cell.", "The remaining notes are on the crystal's structure and ground state.", "The gap in r²SCAN+rVV10 is typically 20 to 30% too narrow, by our tests."], "structure": {"cell": {"a": 11.503, "b": 8.327, "c": 5.068, "beta": 112.41}, "sites": [["Cs", "4i", 0.3216, 0, 0.6903], ["Te", "2a", 0, 0, 0], ["S", "8j", 0.0663, 0.2316, 0.7068]], "relaxed_in": "r²SCAN+rVV10", "starting_structure": "a calculated one, made by putting other elements into a structure from the Materials Project or the Crystallography Open Database and relaxing it with the learned potential PET-OMat"}, "values": {"r²SCAN_gap_without_the_coupling_eV": 1.64, "r²SCAN_gap_with_the_coupling_eV": 1.62, "valence_top_at": "near k = (0.81, 0.42, −0.29)", "conduction_bottom_at": "zone-boundary point k = (1, 0, −0.5)", "valence_spin_splitting_meV": 0, "valence_spin_splitting_coefficient_α_eV_Å": 0, "conduction_spin_splitting_meV": 0, "conduction_spin_splitting_coefficient_α_eV_Å": 0}, "ground_state": {"method": "r²SCAN+rVV10", "program": "dft", "energy_above_hull_meV_per_atom": 3, "magnetic_order": "none"}, "notes_on_the_results": {"notes": ["Without the coupling, neither edge is a threefold level that lies clear of the other bands, so no split-off energy is given."]}, "run_times": {"this_property": ["r²SCAN single point, 2 runs (7 atoms): 8 s (36 k-points) and 12 s (192 k-points) on 4 vCPUs.", "r²SCAN single point with band energies, 3 runs (7 atoms, 36 k-points): from 9 s (bands at 34 k-points) to 11 s (bands at 55 k-points) on 4 vCPUs (AMD EPYC), summing to 31 s.", "r²SCAN+SOC single point with band energies (7 atoms, 36 k-points, with a search for the band edges over many further k-points): 9 s on 16 vCPUs (AMD EPYC).", "Together these used 5.8 vCPU-minutes."]}}